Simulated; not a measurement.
{"formula": "FeNi6Ga", "space_group": "P4/mmm", "property": "magnetic moments under pressure", "method": {"name": "r²SCAN, from cells of slightly less and more volume with the shape and atoms relaxed, at 0 K", "program": "dft", "known_error": "In our tests of r²SCAN on three strongly magnetic metals, the net moment's fall with pressure was within 12% of the measured one in two of them, but three times too small in YFe₂, and in 29 crystals whose d ln m/d ln V was 1 or more, another meta-GGA found no magnetic order in half, and typically differed by a factor of two in the rest."}, "notes": ["The remaining notes are on the crystal's structure and ground state.", "r²SCAN puts the magnetic metals Cr, Fe and Co too low in energy beside many of their compounds, so one that has been made can seem unstable, most of all where that element is among its competing phases.", "r²SCAN can give a metal moments that are too large, or that the real one lacks, and can choose the wrong order."], "structure": {"cell": {"a": 3.535, "c": 7.026}, "sites": [["Fe", "1a", 0, 0, 0], ["Ni", "1c", 0.5, 0.5, 0], ["Ni", "1d", 0.5, 0.5, 0.5], ["Ni", "4i", 0, 0.5, 0.2457], ["Ga", "1b", 0, 0, 0.5]], "relaxed_in": "r²SCAN", "starting_structure": "a calculated one from the Alexandria database"}, "values": {"log_moment_slope_with_log_volume": 0.55, "hydrostatic_bulk_modulus_GPa": 206}, "ground_state": {"method": "r²SCAN", "program": "dft", "energy_above_hull_meV_per_atom": 1, "magnetic_order": "ferromagnetic"}, "notes_on_the_results": {"notes": ["With 2% less and more volume (steps of 0.02 in ln V), and the shape and atoms relaxed, in the same magnetic order, the pressure changes by +4.32 and −3.92 GPa, which is a bulk modulus of 206 GPa. Each 1% of volume changes a by 0.34% and c by 0.33%.", "The integral of the spin density's size, which is 0.98 μB per atom, changes by −1.11% when squeezed and by +1.11% when stretched, so d ln m/d ln V is 0.55. The net moment changes by −0.053 and +0.053 μB per formula unit."]}, "run_times": {"this_property": ["r²SCAN relaxation in a fixed cell, 7 runs (8 atoms, 980 k-points, spin-polarised): from 9 s to 19 s (both of those: 3 steps) on 16 vCPUs (AMD EPYC), summing to 97 s."]}}